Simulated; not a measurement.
{"step": "Al(CH3)2* + WBr5* → Al(CH3)2Br* + WBr4*", "face": "W(110)", "about": "Part of a network of reactions for the thermal atomic layer deposition of W on itself. The slab was cut from the crystal at rev-vdW-DF2's lattice (a = 3.172 Å), and is 6.7 Å thick, with its lowest 50% of atoms held. In rev-vdW-DF2's tests of this slab with Cl, CO and an adatom, a finer k-mesh than the energies' moved an energy of adsorption by up to 0.04 eV (2.1%), a wider cell (where the site was the same) by 0.010 eV (0.5%), and more held layers by 0.02 eV (0.8%), where the percentages are of those energies' mean size.", "method": "Plane-wave PAW DFT in our DFT code. rev-vdW-DF2 made the structures and vibrations, from starts that learned potentials proposed, and r²SCAN+rVV10, optB88-vdW and RPBE are single points on those structures. optB88-vdW is close kin to rev-vdW-DF2, so their agreement shows little, and RPBE has no dispersion, so it binds large fragments too weakly. A star marks what is adsorbed. Each fragment is alone in its cell on a clean face, where a film that grows is crowded and rough. Energies are electronic, with no zero-point energy unless they say so. The slab is W100, with its lowest 50 atoms held, in a cell of 1.78 nm² by 25 Å, with a dipole correction. Its k-mesh is 2×2 shifted for structures and 3×3 shifted for energies, which are extrapolated from a Gaussian smearing of 0.2 eV. Each energy had a search for lower electronic states. rev-vdW-DF2's also tested for a magnet, and the other methods have spin only where it found one. Wavenumbers are with the slab held still, so by the reduced mass the stretch of a bond to one of its atoms is too low, by up to about half where that atom is much the lighter. Reactants and products are each at their lowest found, and apart, from runs that aren't among those timed here. For a metal complex that any cycle doses, a whole silane, H2, O2, O3 and N2O, that is only among the forms in which it lands from the gas. Atoms count as bonded within 1.22 times the sum of their covalent radii plus 0.1 Å, and hollows of different stacking aren't told apart.", "search": "The learned potential PET-MAD began 36 scans and 80 guesses with the bonds half made, and refined the lowest, which it also tried at 24 other places. Another learned potential climbed from 32 copies of the lowest tops. DFT tried 3 of the lowest paths, and a lower one may exist. Moves between sites and conformers are taken to be faster than the step. One calculator jumped between all these structures, which is the likely cause of any warning on its trajectory's energy.", "known_errors": ["Against 15 barriers of small molecules on Ru, Rh, Ir and NiAl, derived from measurements (three are those of functionals that match molecular beams, one of them RPBE), the mean absolute error was 0.41 eV (46% of the mean size) in rev-vdW-DF2, 0.50 (55%) in r²SCAN+rVV10, 0.35 (39%) in optB88-vdW and 0.16 (18%) in RPBE. On average rev-vdW-DF2 put the 7 from the gas 0.56 eV (77%) too low, the 5 splittings on the surface 0.29 eV (31%) too low and the 3 recombinations 0.28 eV (22%) too high. In rev-vdW-DF2, 29 differences between them of over 0.2 eV (0.87 on average) were 58% off, and 86% had the right sign. So rev-vdW-DF2 missed our pass mark (0.2 eV and 25%, with differences under 50% off and 85% right in sign). RPBE met it. Trends between faces are barely tested. No measured case had a halogen, a precursor or a large ligand, or was on Mo or a silicide.", "In all 26 whole reactions that were checked against tabulated enthalpies (of metal halides, carbonyls and RuO₄), all four methods put the way from the gaseous precursor to the film too far uphill, by a mean 1.6 to 1.9 eV a molecule (47% to 57% of the mean size). Their spread doesn't show this error, and how it's shared among the steps is unknown.", "A random 162 steps were searched again on PET-MAD alone, about three times as hard and from another seed. In rev-vdW-DF2 its top was over 0.1 eV lower (about 14% of a typical barrier) in 24, and that much higher in 11. Only 10 of the lower ones were converged saddles that lead to the products, and those were at most 0.5 eV lower.", "As a test of the program alone, VASP made r²SCAN+rVV10 single points on the same structures for 1099 steps of smaller fragments without spin. Its barriers differed from our DFT code's by a mean 0.004 eV (0.6% of their mean size), and by at most 0.03."], "outcome": "The top is a saddle that was converged on DFT's forces, with a negative curvature along its mode. DFT relaxations from its two sides gave the structures before and after it. Those could stop at 0.05 eV/Å, so either may be a shelf and no true minimum. The saddle's mode hardly changes the reacting W–Br or Al–Br distance, so it's mainly another motion, such as a turn, a slide or an approach to the slab.", "top_above_the_reactants_eV": {"rev-vdW-DF2": 0.15, "r²SCAN+rVV10": 0.27, "optB88-vdW": 0.13, "RPBE": 0.3, "range": "0.17 eV, 80% of their mean size (0.14 eV without RPBE)"}, "rates": {"about": "By transition-state theory, at kT/h over the highest in free energy of the top and the two sides, with no tunnelling, diffusion or count of equivalent paths. Where two fragments meet, a constant is per site, and is to be multiplied by both coverages. The adsorbate's atoms vibrate harmonically on a rigid slab, with imaginary modes and those under 50 cm⁻¹ raised to that, which understates the entropy of what is loosely bound.", "°C": [200, 300, 400], "forward": {"rev-vdW-DF2_zero_point_change_to_the_top_eV": -0.01, "rev-vdW-DF2_prefactor_over_the_top_at_300_°C_per_s": "1.4e+12", "log10_rate_constant_per_s": {"rev-vdW-DF2": [10.7, 10.9, 11.1], "r²SCAN+rVV10": [9.4, 9.8, 10.2], "optB88-vdW": [10.9, 11.1, 11.3], "RPBE": [9.0, 9.6, 10.0], "range": [1.9, 1.5, 1.3], "range_without_RPBE": [1.5, 1.3, 1.1]}}}, "in_rev-vdW-DF2": {"apart": {"Al(CH3)2*": "Al to 4 W; C to 1 W", "WBr5*": "W to 4 W; Br to 3 W (×2); Br to 2 W; Br to 1 W", "WBr4*": "W to 4 W; Br to 1 W (×2); Br to 3 W (×2)"}, "along_the_path": {"before": {"eV_against_the_top_on_the_structures_mesh": -0.08, "parting_W10–Br12_Å": 2.67, "forming_Al1–Br12_Å": 3.6, "bonded": "Al to 3 W; C to 1 W; W to 4 W; Br to 3 W (×2); Br to 2 W; Br to 1 W"}, "top": {"eV_against_the_top_on_the_structures_mesh": 0.0, "parting_W10–Br12_Å": 2.68, "forming_Al1–Br12_Å": 3.33, "bonded": "Al to 3 W; C to 1 W; W to 3 W; Br to 3 W (×2); Br to 2 W; Br to 1 W"}, "after": {"eV_against_the_top_on_the_structures_mesh": -2.06, "parting_W10–Br12_Å": 3.84, "forming_Al1–Br12_Å": 2.61, "bonded": "Al to 3 W; C to 1 W; W to 4 W; Br to 3 W (×3); Br to 2 W"}}, "at_the_top": {"bonds_to_the_slab_Å": {"Al1–W(s)": [2.68, 2.71, 2.95], "C2–W(s)": [2.53], "W10–W(s)": [2.6, 2.65, 2.92], "Br11–W(s)": [2.65, 2.8, 2.83], "Br12–W(s)": [2.64, 2.84], "Br13–W(s)": [2.69, 2.86, 2.96], "Br14–W(s)": [2.63]}, "own_bonds_Å": {"Al1–C2": 2.06, "Al1–C6": 1.96, "W10–Br11": 2.94, "W10–Br12": 2.68, "W10–Br13": 2.71, "W10–Br14": 2.68, "W10–Br15": 2.56}, "bader_charge_e": -1.17, "bader_charges_e": {"Al1": 1.74, "C2": -0.74, "C6": -0.71, "W10": 0.81, "Br11": -0.45, "Br12": -0.47, "Br13": -0.45, "Br14": -0.44, "Br15": -0.53}, "work_function_eV": {"clean": 5.04, "with_it": 4.96}, "d_band_centre_of_the_bonded_atoms_when_clean_eV": 0.01, "largest_move_of_a_slab_atom_Å": 0.15, "wavenumbers_cm-1": "35i 31 40 42 57 64 75 79 84 85 100 104 106 111 115 125 129 136 145 147 155 156 165 211 212 242 269 409 484 613 635 653 676 1163 1169 1322 1369 1392 1399 2805 2921 2930 2989 3004 3023", "structure_Å": "Al1 0.00 0.00 2.28; C2 -0.10 2.03 2.65; H3 0.73 2.04 3.37; H4 -1.06 2.06 3.18; H5 -0.02 3.01 2.14; C6 0.05 -0.89 4.03; H7 1.02 -0.70 4.51; H8 -0.07 -1.98 3.92; H9 -0.74 -0.51 4.70; W10 -4.85 -2.93 2.14; Br11 -2.29 -4.38 2.20; Br12 -3.23 -0.81 2.41; Br13 -7.50 -2.38 2.28; Br14 -5.79 -5.40 2.54; Br15 -4.73 -2.92 4.69; W(s) -1.67 -0.94 0.04; W(s) 1.08 -0.93 0.01; W(s) 0.18 1.67 0.15; W(s) -6.26 -3.54 -0.02; W(s) -3.49 -3.52 -0.01; W(s) -4.44 -0.90 0.07; W(s) -2.55 -6.14 0.04; W(s) -0.70 -3.53 0.02; W(s) -9.03 -3.51 0.01; W(s) -7.17 -0.90 0.06; W(s) -5.33 -6.15 0.06"}}, "notes": ["Al(CH3)2Br* has no energy, as it relaxed to Al(CH3)2* + Br*.", "Whatever has over nine atoms other than H, or touched its own image, is in a wider cell than the rest. Each energy is taken against its own cell's clean slab.", "Past the top further bonds part, to give Al(CH3)2Br* + WBr* + 3 Br*, so the path doesn't end at the equation's products, and any backward rate follows only from detailed balance."], "run_times": ["a search for a fragment's poses with the learned potential PET-MAD (109 atoms): 537 s on 16 vCPUs (AMD EPYC).", "a search for a step's saddles with the learned potential PET-MAD (115 atoms): 3,306 s on 16 vCPUs (AMD EPYC).", "rev-vdW-DF2 search for a saddle and its ends in our DFT code, with the learned potential PET-MAD choosing the steps, 2 runs (115 atoms): 1,708 to 5,890 s each on 16 vCPUs (Intel Xeon).", "rev-vdW-DF2 relaxation of a slab in our DFT code (100 atoms): 89 s on 16 vCPUs (AMD EPYC).", "rev-vdW-DF2 single point on a slab in our DFT code, with a search for lower electronic states, 3 runs (100 to 115 atoms): 66 to 1,211 s each on 16 vCPUs (AMD EPYC, Intel Xeon).", "r²SCAN+rVV10 single point on a slab in our DFT code, with a search for lower electronic states, 2 runs (100 to 115 atoms): 385 to 949 s each on 16 vCPUs (AMD EPYC, Intel Xeon).", "optB88-vdW single point on a slab in our DFT code, with a search for lower electronic states, 2 runs (100 to 115 atoms): 130 to 366 s each on 16 vCPUs (AMD EPYC, Intel Xeon).", "RPBE single point on a slab in our DFT code, with a search for lower electronic states, 2 runs (100 to 115 atoms): 159 to 222 s each on 16 vCPUs (Intel Xeon).", "searches for saddles and their ends with a learned potential, and not DFT (115 atoms): 36 s on one shared H100.", "rev-vdW-DF2 force constants of an adsorbate by finite differences in our DFT code, 3 runs (115 atoms): 2,304 to 4,005 s each on 16 vCPUs (Intel Xeon)."]}